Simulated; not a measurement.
{"formula": "RhSe2", "space_group": "Pa-3", "property": "optical response and colour of a metal", "method": {"name": "r²SCAN", "program": "dft", "known_error": "In our tests on 21 metals, its reflectance near 633 nm missed the measured one by 4 percentage points in the median, but by 19 to 28 in copper, TiN and AuAl₂, and in an earlier test by 38 in VN."}, "notes": ["The spectrum is that of independent particles, without local fields or spin–orbit coupling. The free electrons' damping isn't calculated, but taken as 0.1 eV. The transitions between bands are smeared by 0.1 eV, and their lifetimes, which would smooth peaks and dips, are left out.", "A reflectance is a flat surface's at normal incidence, and the colour is that of its mirror reflection in daylight. They and ε are means over polarisations. The film is free-standing and has that mean ε, and the sunlight is AM1.5G. The sphere is far smaller than the wavelength, and a value for a range is a mean over photon energy. The dip is the lowest clear local minimum from 390 to 750 nm, and its place is only rough.", "The lowest plasmon is taken as the first energy at which ε₁ rises through zero with an ε₂ under 2, or under 5 if that zero is sharp. The strongest peak of energy loss can lie far higher.", "The remaining notes are on the crystal's structure and ground state.", "A real form can lie above another if it is made at high pressure or temperature. DFT can also misrank two forms, as r²SCAN puts rutile above anatase, and hcp Co above bcc."], "caution": "The crystal's structure or ground state is in some doubt; see the notes after the results.", "values": {"unscreened_plasma_energy_of_free_electrons_eV": 4.13, "lowest_plasmon_eV": 6.89, "interband_onset_eV": null, "reflectance_percent": {"450 nm": 48, "550 nm": 46, "633 nm": 34, "650 nm": 31}, "permittivity_at_633_nm": {"ε1": 12, "ε2": 6.0}, "dip_in_reflectance": {"wavelength_nm": 700, "reflectance_percent": 28}, "interband_ε2": {"0.5 eV": 27, "0.75 eV": 26, "1 eV": 18, "1.25 eV": 12, "1.5 eV": 7.0, "2 eV": 6.6, "3 eV": 17, "5 eV": 7.5}, "colour_CIELAB": {"L*": 72, "a*": -6, "b*": -4, "C*": 7}, "sunlight_absorbed_by_an_opaque_piece_percent": 52, "daylight_through_a_10_nm_film_percent": 29, "absorption_of_a_small_sphere_in_water_um2_per_um3": {"400 to 700 nm": 9.1, "700 to 1350 nm": 11}, "mean_interband_ε2_from_800_to_2500_nm": 18}, "structure": {"cell": {"a": 6.049}, "sites": [["Rh", "4a", 0, 0, 0], ["Se", "8c", 0.3778, 0.3778, 0.3778]], "relaxed_in": "r²SCAN", "starting_structure": "a calculated one from the Materials Project"}, "ground_state": {"method": "r²SCAN", "program": "dft", "energy_above_hull_meV_per_atom": 62, "magnetic_order": "none"}, "notes_on_the_results": {"notes": ["The mean ε₁ first rises through zero at 1.48 eV, but with an ε₂ of 7.7 that is too damped to count as a plasmon. The lowest zero that is sharp, or has little loss, is the plasmon at 6.89 eV.", "Up to 8 eV, the mean ε₂ of the transitions between bands has a local peak of 18 at 3.8 eV. It is already over 1 at 0.3 eV, the lowest energy that is looked at, so no onset is given. A clear window, in which it stays under 1 just above the plasmon, is looked for only where the plasmon lies under 5 eV.", "Between 0.5 and 5 eV, a small sphere of it in water absorbs with its most prominent peak at 1.44 eV, where its cross-section for each volume is 18 μm² per μm³ and ε is −1.1 + 8.0i. By 5 eV that cross-section has risen further, to 69. The sphere's plasmon needs ε₁ near −3.5 and a small ε₂.", "The remaining notes are on the crystal's structure and ground state.", "The crystal lies 62 meV per atom above another structure of this formula, one from the Materials Project in space group Pnma."]}, "run_times": {"this_property": ["r²SCAN single point with independent-particle optics (12 atoms, 250 k-points, 85 empty bands): 19 min on 4 vCPUs (AMD EPYC)."]}}